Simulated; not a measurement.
{"formula": "Ag2WSe4", "space_group": "I-42m", "property": "spin–orbit splittings at the band edges", "method": {"name": "r²SCAN with spin–orbit coupling", "program": "dft", "known_error": "In our tests on 11 semiconductors with no atom heavier than tellurium, r²SCAN's split-off energies were typically 5% under the measured ones (in Carrier and Wei, arXiv:cond-mat/0403409), while its gaps are usually too narrow, and its spin splittings have had only one test against measurement (Sakano et al., arXiv:1205.3005)."}, "notes": ["The bands, and so the gap, were made self-consistent with spin–orbit coupling, with no atom moved.", "Coordinates of k are in the reciprocal axes of the conventional cell.", "The remaining notes are on the crystal's structure and ground state.", "r²SCAN+rVV10 puts Cu's and Ag's filled d levels too high, so such a compound's gap is typically 0.6 to 1.1 eV too narrow, and can close."], "structure": {"cell": {"a": 5.991, "c": 10.372}, "sites": [["Ag", "4c", 0, 0.5, 0], ["W", "2a", 0, 0, 0], ["Se", "8i", 0.218, 0.218, 0.1437]], "relaxed_in": "r²SCAN+rVV10", "starting_structure": "a calculated one, made by putting other elements into a structure from the Materials Project or the Crystallography Open Database and relaxing it with the learned potential PET-OMat"}, "values": {"r²SCAN_gap_without_the_coupling_eV": 1.17, "r²SCAN_gap_with_the_coupling_eV": 1.13, "valence_top_at": "zone-boundary point k = (0.5, 0.5, 0)", "conduction_bottom_at": "zone-boundary point k = (0, 0, 1)", "valence_spin_splitting_meV": 0, "valence_spin_splitting_coefficient_α_eV_Å": 0.09, "conduction_spin_splitting_meV": 0, "conduction_spin_splitting_coefficient_α_eV_Å": "under 0.05"}, "ground_state": {"method": "r²SCAN+rVV10", "program": "dft", "energy_above_hull_meV_per_atom": 94, "magnetic_order": "none"}, "notes_on_the_results": {"notes": ["Without the coupling, neither edge is a threefold level that lies clear of the other bands, so no split-off energy is given.", "Spins at the valence edge: the band's two branches lie within 1 meV of each other. Near the zone-boundary point k = (0.5, 0.5, 0) they part by 2αk, with a linear coefficient α of 0.09 eV Å along [1 1 0] and next to nothing across it. The spins keep mostly to one axis, along [1 −1 0]. Their component along it makes up 100% of their squared length, with each direction of k weighted by its splitting squared. The points that are equivalent to it, or nearly, have other axes, and over them all the share is 50%. Rashba's pattern makes up 56% of the spins' squared length, with the same weights.", "Spins at the conduction edge: the band's two branches lie within 1 meV of each other. Near the zone-boundary point k = (0, 0, 1) they have no splitting that is linear in k, or one with a coefficient under 0.05 eV Å. The fit gives about 0.033, which is too small to be resolved here."]}, "run_times": {"this_property": ["r²SCAN single point, 2 runs (7 atoms): 8 s (75 k-points) and 17 s (200 k-points) on 4 vCPUs (Intel Xeon).", "r²SCAN single point with band energies, 2 runs (7 atoms, 75 k-points): 10 s (bands at 13 k-points) and 13 s (bands at 39 k-points) on 4 vCPUs (Intel Xeon 6975P-C).", "r²SCAN+SOC single point with band energies (7 atoms, 75 k-points, with a search for the band edges over many further k-points): 28 s on 16 vCPUs (AMD EPYC).", "Together these used 11 vCPU-minutes."]}}